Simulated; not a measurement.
{"formula": "Ba4PtCu3", "space_group": "Pmm2", "property": "relaxed structure and formation energy", "method": {"name": "r²SCAN", "program": "our DFT code", "known_error": "On alloys and other crystals with few anions or none in our tests, it missed measured formation enthalpies by 0.05 eV per atom and volumes by 1.5% on average. Its competing phases and elements may have used any of our builds. Put on one zero, their energies agreed within 0.13 meV per atom in nine of ten, but about one magnetic run in fifty ended in another state."}, "notes": ["The values with spin–orbit coupling rest on a further run, with no atom moved. All the others leave it out. In our tests on six compounds, our DFT code and VASP differed by 0.01 eV per atom on average in the coupling's effect on the formation energy.", "The hull is built from a list of measured and predicted phases of these elements, in the same method. Most of those were relaxed by a learned potential and then loosely by DFT, which in a few left the potential's cell as it was.", "In our tests the cohesive energies of 22 transition metals missed by 0.4 eV per atom on average, and a compound carries its elements' errors in proportion.", "The states at the Fermi level are averaged over about 0.1 eV.", "A label such as Ba1 counts that element's sites, in the structure's order.", "The formation energy is relative to bcc Ba, fcc Pt and fcc Cu.", "Our list of phases has no other structure of this formula, so none was compared."], "structure": {"cell": {"a": 4.553, "b": 4.526, "c": 12.408}, "sites": [["Ba", "1a", 0, 0, 0], ["Ba", "1b", 0, 0.5, 0.2818], ["Ba", "1c", 0.5, 0, 0.5249], ["Ba", "1d", 0.5, 0.5, 0.7891], ["Pt", "1a", 0, 0, 0.7141], ["Cu", "1b", 0, 0.5, 0.6054], ["Cu", "1c", 0.5, 0, 0.1868], ["Cu", "1d", 0.5, 0.5, 0.0957]], "relaxed_in": "r²SCAN", "before_relaxation": {"source": "a guess, made by putting other elements into a known structure and scaling its cell", "space_group": "Pmm2", "cell": {"a": 4.632, "b": 4.648, "c": 12.008}, "sites": [["Ba", "1a", 0, 0, 0], ["Ba", "1b", 0, 0.5, 0.289], ["Ba", "1c", 0.5, 0, 0.5179], ["Ba", "1d", 0.5, 0.5, 0.7885], ["Pt", "1a", 0, 0, 0.7148], ["Cu", "1b", 0, 0.5, 0.5922], ["Cu", "1c", 0.5, 0, 0.2001], ["Cu", "1d", 0.5, 0.5, 0.093]]}}, "values": {"formation_energy_eV_per_atom": -0.222, "energy_above_hull_meV_per_atom": 82, "cohesive_energy_eV_per_atom": 3.41, "band_gap_eV": 0.0, "states_at_fermi_level_per_eV_per_atom": 0.74, "unenhanced_sommerfeld_coefficient_mJ_per_K2_per_mol_of_atoms": 1.75, "density_g_per_cm3": 6.07, "volume_Å3_per_atom": 31.96, "magnetic_order": "none", "formation_energy_with_spin_orbit_eV_per_atom": -0.208, "band_gap_with_spin_orbit_eV": 0.0, "states_at_fermi_level_with_spin_orbit_per_eV_per_atom": 0.74, "dimensions_of_bonding": 3, "is_polar": true, "nearest_neighbours_Å": {"Cu–Cu": 2.53, "Pt–Cu": 2.63, "Ba–Cu": 3.22, "Ba–Pt": 3.27}, "neighbours": {"Ba1": "6 Cu (2 at 3.25 and 4 at 3.42 Å), 1 Pt at 3.55 Å and 6 Ba (4 at 4.14 and 2 at 4.16 Å)", "Ba2": "7 Cu (2 at 3.24, 4 at 3.42 and 1 at 4.02 Å)", "Ba3": "2 Pt at 3.27 Å, 5 Cu (4 at 3.36 and 1 at 4.20 Å) and 2 Ba at 3.98 Å", "Ba4": "3 Cu (2 at 3.22 and 1 at 3.80 Å), 4 Pt at 3.34 Å and 6 Ba (2 at 3.98 and 4 at 4.14 Å)", "Pt": "2 Cu at 2.63 Å (118° apart) and 7 Ba (2 at 3.27, 4 at 3.34 and 1 at 3.55 Å)", "Cu1": "2 Pt at 2.63 Å (118° apart) and 7 Ba (2 at 3.22, 4 at 3.36 and 1 at 4.02 Å)", "Cu2": "2 Cu at 2.53 Å (127° apart) and 7 Ba (2 at 3.25, 4 at 3.42 and 1 at 4.20 Å)", "Cu3": "2 Cu at 2.53 Å (127° apart) and 7 Ba (2 at 3.24, 4 at 3.42 and 1 at 3.80 Å)"}, "lowest_mixture_of_other_formulas": [{"formula": "BaCu3", "space_group": "R-3m", "share_of_atoms": 0.5, "formation_energy_eV_per_atom": -0.028, "structure_is_from": "Alexandria"}, {"formula": "Ba3Pt", "space_group": "R-3", "share_of_atoms": 0.5, "formation_energy_eV_per_atom": -0.579, "structure_is_from": "our own calculations"}], "energy_above_that_mixture_meV_per_atom": 82}, "notes_on_the_results": {"notes": ["DFT reaches this structure both by itself and after a learned potential has taken the relaxation's first steps. No distortion of lower symmetry was looked for, except any that an order of spins or orbitals brings, so the crystal may be unstable against one.", "No lower state came from starting with parallel or opposed spins."]}, "run_times": {"relaxation_and_ground_state": ["The learned potential PET-MAD, first guess at the structure, which DFT may not use (8 atoms): 13 s on 4 vCPUs (AMD EPYC).", "Our DFT code, r²SCAN single point, 10 runs (8 atoms): from 18 s (128 k-points, light settings) to 51 s (128 k-points, spin-polarised, light settings) on 4 vCPUs (AMD EPYC), summing to 6.2 min.", "Our DFT code, r²SCAN single point, 2 runs (16 atoms, 64 k-points, spin-polarised, light settings): 37 s each on 16 vCPUs (AMD EPYC).", "Our DFT code, r²SCAN relaxation (8 atoms, 168 k-points, 5 steps): 15 s on 16 vCPUs (AMD EPYC).", "Our DFT code, r²SCAN relaxation (8 atoms, 60 k-points, 5 steps): 23 s on 4 vCPUs (AMD EPYC).", "Our DFT code, r²SCAN single point with band energies (8 atoms, 196 k-points, bands at 177 k-points): 20 s on 16 vCPUs (AMD EPYC).", "Our DFT code, r²SCAN single point with density of states (8 atoms, 96 k-points, 768-point k-mesh for the density of states): 16 s on 16 vCPUs (AMD EPYC).", "Our DFT code, r²SCAN+SOC single point with density of states (8 atoms, 96 k-points, 768-point k-mesh for the density of states): 57 s on 16 vCPUs (AMD EPYC).", "Together these used 76 vCPU-minutes."]}}